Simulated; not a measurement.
{"formula": "Ta3VO8", "space_group": "Cm", "property": "shifts of the vibrations at Γ with pressure", "method": {"name": "harmonic modes at Γ, from force constants by displacements in r²SCAN+U, in cells with 2% less and more volume, with the shape and atoms relaxed, in the same magnetic order", "program": "The DFT code, with our own scripts for the modes and their slopes", "known_error": "In our only test on a metal, Sb, the slope was nearly twice the measured one, while in 14 insulators without moments, half of 62 measured slopes, all under 10 cm⁻¹ per GPa, were met within 0.4."}, "notes": ["A Grüneisen parameter is −d ln ν/d ln V, and a slope is that times the frequency over the bulk modulus, both at zero pressure and 0 K.", "In our tests, two codes' Grüneisen parameters differed by up to 0.15 for lines above 170 cm⁻¹, and mostly by up to 0.4 for those from 90 to 150, and none under 90 was compared. For a line near 90 cm⁻¹ that pressure softens fast, they were −5.9 and −4.4.", "In our tests on 20 non-magnetic metals in r²SCAN, 1.5 times the k-points along each axis changed the highest line's Grüneisen parameter by 3% or less in 18, and by 10 and 14% in the other two.", "The magnetic order lowers the symmetry, and so splits some lines. Their means are given.", "The cell's angles change too, so the axes' changes needn't add up to the volume's.", "The k-points can move a metal's low modes far: in our tests a denser mesh raised one by half in one metal, and made a large imaginary one real in another.", "Wavevectors q are in the reciprocal axes of the conventional cell.", "The values leave out spin–orbit coupling.", "The remaining notes are on the crystal's structure and ground state.", "r²SCAN+U can choose the wrong magnetic order, or give one to a crystal that really has none."], "caution": "Some of these results are doubtful; see the notes after them.", "structure": {"cell": {"a": 12.37, "b": 4.004, "c": 6.695, "beta": 106.72}, "sites": [["Ta", "2a", 0, 0, 0], ["Ta", "2a", 0.1054, 0, 0.5918], ["Ta", "2a", 0.3169, 0, 0.0196], ["V", "2a", 0.4146, 0, 0.6052], ["O", "2a", 0.0642, 0, 0.2916], ["O", "2a", 0.1494, 0, 0.9386], ["O", "2a", 0.2625, 0, 0.673], ["O", "2a", 0.3531, 0, 0.2974], ["O", "2a", 0.4785, 0, 0.9572], ["O", "2a", 0.586, 0, 0.5971], ["O", "2a", 0.8287, 0, 0.9802], ["O", "2a", 0.9556, 0, 0.669]], "relaxed_in": "r²SCAN+U (U = 1 eV on V)", "starting_structure": "a calculated one from the Alexandria database"}, "values": {"highest_mode_slope_cm-1_per_GPa": 3.9, "highest_mode_gruneisen_parameter": 0.62, "least_gruneisen_parameter_of_modes_from_50_cm-1": null, "modes": [{"frequency_cm-1": 60, "symmetry": "A″", "allowed_in": "Raman and infrared", "gruneisen_parameter": null, "slope_cm-1_per_GPa": null, "kinetic_energy_and_motion": "Ta 97%"}, {"frequency_cm-1": 94, "symmetry": "A′", "allowed_in": "Raman and infrared", "gruneisen_parameter": null, "slope_cm-1_per_GPa": null, "kinetic_energy_and_motion": "Ta 86%"}, {"frequency_cm-1": 113, "symmetry": "A′", "allowed_in": "Raman and infrared", "gruneisen_parameter": null, "slope_cm-1_per_GPa": null, "kinetic_energy_and_motion": "Ta 75%"}, {"frequency_cm-1": 116, "symmetry": "A″", "allowed_in": "Raman and infrared", "gruneisen_parameter": 1.5, "slope_cm-1_per_GPa": 1.3, "kinetic_energy_and_motion": "Ta 89%"}, {"frequency_cm-1": 154, "symmetry": "A″", "allowed_in": "Raman and infrared", "gruneisen_parameter": -0.5, "slope_cm-1_per_GPa": -0.5, "kinetic_energy_and_motion": "V 50%, O 29%, Ta 21%"}, {"frequency_cm-1": 165, "symmetry": "A′", "allowed_in": "Raman and infrared", "gruneisen_parameter": null, "slope_cm-1_per_GPa": null, "kinetic_energy_and_motion": "Ta 82%, O 16%"}, {"frequency_cm-1": 202, "symmetry": "A′", "allowed_in": "Raman and infrared", "gruneisen_parameter": null, "slope_cm-1_per_GPa": null, "kinetic_energy_and_motion": "O 75%, Ta 18%"}, {"frequency_cm-1": 211, "symmetry": "A′", "allowed_in": "Raman and infrared", "gruneisen_parameter": -0.03, "slope_cm-1_per_GPa": 0.0, "kinetic_energy_and_motion": "O 53%, Ta 38%"}, {"frequency_cm-1": 247, "symmetry": "A″", "allowed_in": "Raman and infrared", "gruneisen_parameter": null, "slope_cm-1_per_GPa": null, "kinetic_energy_and_motion": "O 96%"}, {"frequency_cm-1": 252, "symmetry": "A′", "allowed_in": "Raman and infrared", "gruneisen_parameter": 0.18, "slope_cm-1_per_GPa": 0.3, "kinetic_energy_and_motion": "O 64%, Ta 33%"}, {"frequency_cm-1": 267, "symmetry": "A″", "allowed_in": "Raman and infrared", "gruneisen_parameter": -0.36, "slope_cm-1_per_GPa": -0.7, "kinetic_energy_and_motion": "O 87%"}, {"frequency_cm-1": 269, "symmetry": "A′", "allowed_in": "Raman and infrared", "gruneisen_parameter": 0.39, "slope_cm-1_per_GPa": 0.7, "kinetic_energy_and_motion": "V 47%, O 42%"}, {"frequency_cm-1": 275, "symmetry": "A″", "allowed_in": "Raman and infrared", "gruneisen_parameter": -0.11, "slope_cm-1_per_GPa": -0.2, "kinetic_energy_and_motion": "O 93%"}, {"frequency_cm-1": 285, "symmetry": "A′", "allowed_in": "Raman and infrared", "gruneisen_parameter": null, "slope_cm-1_per_GPa": null, "kinetic_energy_and_motion": "V 42%, O 37%, Ta 21%"}, {"frequency_cm-1": 298, "symmetry": "A″", "allowed_in": "Raman and infrared", "gruneisen_parameter": 0.06, "slope_cm-1_per_GPa": 0.1, "kinetic_energy_and_motion": "O 95%"}, {"frequency_cm-1": 314, "symmetry": "A′", "allowed_in": "Raman and infrared", "gruneisen_parameter": -0.84, "slope_cm-1_per_GPa": -1.9, "kinetic_energy_and_motion": "O 84%"}, {"frequency_cm-1": 322, "symmetry": "A′", "allowed_in": "Raman and infrared", "gruneisen_parameter": 0.19, "slope_cm-1_per_GPa": 0.4, "kinetic_energy_and_motion": "O 56%, V 27%, Ta 17%"}, {"frequency_cm-1": 342, "symmetry": "A′", "allowed_in": "Raman and infrared", "gruneisen_parameter": 1.41, "slope_cm-1_per_GPa": 3.4, "kinetic_energy_and_motion": "O 83%"}, {"frequency_cm-1": 358, "symmetry": "A′", "allowed_in": "Raman and infrared", "gruneisen_parameter": 1.35, "slope_cm-1_per_GPa": 3.4, "kinetic_energy_and_motion": "O 85%"}, {"frequency_cm-1": 389, "symmetry": "A′", "allowed_in": "Raman and infrared", "gruneisen_parameter": 1.23, "slope_cm-1_per_GPa": 3.4, "kinetic_energy_and_motion": "O 89%"}, {"frequency_cm-1": 429, "symmetry": "A′", "allowed_in": "Raman and infrared", "gruneisen_parameter": 1.45, "slope_cm-1_per_GPa": 4.4, "kinetic_energy_and_motion": "O 89%"}, {"frequency_cm-1": 441, "symmetry": "A′", "allowed_in": "Raman and infrared", "gruneisen_parameter": 2.18, "slope_cm-1_per_GPa": 6.8, "kinetic_energy_and_motion": "O 96%"}, {"frequency_cm-1": 444, "symmetry": "A″", "allowed_in": "Raman and infrared", "gruneisen_parameter": 1.64, "slope_cm-1_per_GPa": 5.2, "kinetic_energy_and_motion": "O 92%; stretches Ta–O"}, {"frequency_cm-1": 460, "symmetry": "A′", "allowed_in": "Raman and infrared", "gruneisen_parameter": 1.6, "slope_cm-1_per_GPa": 5.2, "kinetic_energy_and_motion": "O 93%; stretches Ta–O"}, {"frequency_cm-1": 474, "symmetry": "A′", "allowed_in": "Raman and infrared", "gruneisen_parameter": 0.7, "slope_cm-1_per_GPa": 2.4, "kinetic_energy_and_motion": "O 96%"}, {"frequency_cm-1": 498, "symmetry": "A′", "allowed_in": "Raman and infrared", "gruneisen_parameter": 0.53, "slope_cm-1_per_GPa": 1.9, "kinetic_energy_and_motion": "O 95%; stretches Ta–O"}, {"frequency_cm-1": 546, "symmetry": "A″", "allowed_in": "Raman and infrared", "gruneisen_parameter": 1.79, "slope_cm-1_per_GPa": 7.0, "kinetic_energy_and_motion": "O 88%; stretches Ta–O"}, {"frequency_cm-1": 587, "symmetry": "A″", "allowed_in": "Raman and infrared", "gruneisen_parameter": 2.04, "slope_cm-1_per_GPa": 8.5, "kinetic_energy_and_motion": "O 95%; stretches Ta–O"}, {"frequency_cm-1": 607, "symmetry": "A″", "allowed_in": "Raman and infrared", "gruneisen_parameter": 1.09, "slope_cm-1_per_GPa": 4.7, "kinetic_energy_and_motion": "O 96%; stretches Ta–O"}, {"frequency_cm-1": 691, "symmetry": "A′", "allowed_in": "Raman and infrared", "gruneisen_parameter": 0.99, "slope_cm-1_per_GPa": 4.8, "kinetic_energy_and_motion": "O 99%; stretches Ta–O"}, {"frequency_cm-1": 723, "symmetry": "A′", "allowed_in": "Raman and infrared", "gruneisen_parameter": 1.28, "slope_cm-1_per_GPa": 6.6, "kinetic_energy_and_motion": "O 96%; stretches Ta–O"}, {"frequency_cm-1": 807, "symmetry": "A′", "allowed_in": "Raman and infrared", "gruneisen_parameter": 1.78, "slope_cm-1_per_GPa": 10.2, "kinetic_energy_and_motion": "O 99%; stretches Ta–O"}, {"frequency_cm-1": 891, "symmetry": "A′", "allowed_in": "Raman and infrared", "gruneisen_parameter": 0.62, "slope_cm-1_per_GPa": 3.9, "kinetic_energy_and_motion": "O 95%; stretches Ta–O"}], "bulk_modulus_GPa": 141, "percent_change_of_axes_for_1_percent_of_volume": {"a": 0.5, "b": 0.09, "c": 0.44}}, "ground_state": {"method": "r²SCAN+U", "program": "dft", "energy_above_hull_meV_per_atom": 95, "magnetic_order": "antiferromagnetic"}, "notes_on_the_results": {"notes": ["The lines at 60, 94, 113, 165, 202, 247 and 285 cm⁻¹ move too unevenly on the two sides to have a single slope. Squeezing and stretching give Grüneisen parameters of −1.68 and −4.74 at 60 cm⁻¹; 3.07 and −0.19 at 94 cm⁻¹; 8.05 and 0.07 at 113 cm⁻¹; 3.53 and 0.07 at 165 cm⁻¹; 3.10 and −1.24 at 202 cm⁻¹; −0.68 and −1.81 at 247 cm⁻¹; 1.11 and 0.20 at 285 cm⁻¹. Any other figure for such a line is the mean of the two sides', and counts as no value.", "If it's really a metal, free electrons largely hide the infrared lines.", "Its harmonic spectrum, by frozen waves, has a mode of 183i cm⁻¹ at q = (1/2, 1/2, 1/2), so the crystal may distort at 0 K, and all of this is for the undistorted structure. r²SCAN can invent an imaginary mode in a magnetic metal: in our test it gave a stable ferromagnet (hcp Co) a large one, in two programs.", "The remaining notes are on the crystal's structure and ground state.", "The crystal comes out as a metal with its U, which suits insulators: a U favours moments, and an order of charges or orbitals that would open a gap can be missed."]}, "run_times": {"this_property": ["r²SCAN+U relaxation in a fixed cell, 11 runs (24 atoms, 336 k-points, spin-polarised): from 3.5 min (4 steps) to 9.7 min (8 steps) on 16 vCPUs, summing to 65 min.", "r²SCAN+U finite-difference Γ-point phonons with their ground state, 3 runs (24 atoms, 336 k-points, spin-polarised): 6.6 to 7.0 h each on 16 vCPUs (AMD EPYC), summing to 21 h.", "Together these used 347 vCPU-hours."]}}